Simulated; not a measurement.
{"formula": "Mn2Rh6B", "space_group": "Fm-3m", "property": "magnetic ground state among collinear orders", "method": {"name": "r²SCAN", "program": "dft", "known_error": "On metals of V to Ni other than oxides and halides in our tests, it told rightly whether a magnet has a net moment or is an antiferromagnet in 82 of 96, made strong magnets' net moments 14% too large on average, and gave moments to 13 of 22 that have no magnetic order. Its competing phases and elements may have used any of our builds. Put on one zero, their energies agreed within 0.13 meV per atom in nine of ten, but about one magnetic run in fifty ended in another state."}, "notes": ["The moments are spins alone, and a site's is that within a sphere whose radius is about 0.4 of its atom's shortest bond.", "Plain r²SCAN's moments in the antiferromagnetic metals that we tested were about right where the measured ones are large, but 1 to 2 μB too high where those are about 2 μB or less. Plain r²SCAN also gives moments, small or large, to many metals that have no magnetic order."], "caution": "Some of these results are doubtful; see the notes after them.", "structure": {"cell": {"a": 7.839}, "sites": [["Mn", "8c", 0.25, 0.25, 0.25], ["Rh", "24e", 0.2594, 0, 0], ["B", "4a", 0, 0, 0]], "relaxed_in": "r²SCAN", "starting_structure": "a calculated one from the Open Quantum Materials Database"}, "values": {"magnetic_order": "antiferromagnetic", "kind_of_order_is_decided_in_this_method": true, "net_moment_μB_per_formula_unit": 0.0, "site_moments_μB": {"Mn": [4.06, -4.06], "Rh": [0.13, -0.13, 0.0]}, "list_of_orders": [{"order": "the ground state's order (spins opposed in 1/3 of the Mn–Mn pairs at 3.92 Å)", "energy_meV_per_magnetic_atom": -19.1}, {"order": "spins opposed in half of the Mn–Mn pairs at 3.92 Å", "energy_meV_per_magnetic_atom": -9.1}, {"order": "parallel spins", "energy_meV_per_magnetic_atom": 0}, {"order": "spins opposed in 2/3 of the Mn–Mn pairs at 3.92 Å", "energy_meV_per_magnetic_atom": 14.4}, {"order": "spins opposed in all of the Mn–Mn pairs at 3.92 Å", "energy_meV_per_magnetic_atom": 44}]}, "ground_state": {"method": "r²SCAN", "program": "dft", "energy_above_hull_meV_per_atom": 13}, "notes_on_the_results": {"notes": ["By their coarse meshes of k-points, the list's energies can be several meV off.", "Spins are opposed in 1/3 of the Mn–Mn pairs at 3.92 Å and in 2/3 at 5.54 Å. The spins form alternating (100) layers, 3.9 Å apart.", "This is the lowest state found from six collinear starts. The list's distances and energies, per Mn, are from rougher runs with fewer k-points, on the structure relaxed from parallel spins. With the two compared states relaxed and with the full k-points, this state lies 14.6 meV per Mn below parallel spins.", "In its magnetic order, a distortion strains the crystal by up to 0.5%, which is averaged out in the structure that is given."]}}